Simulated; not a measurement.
{"formula": "AgBi2InS5", "space_group": "Cmc2_1", "property": "electric field gradients and quadrupole couplings", "method": {"name": "r²SCAN", "program": "dft", "known_error": "In our tests on 74 crystals, 83 quadrupole couplings of various elements lay typically 10% from the measured ones, and within 25% four times in five, though small ones can be far off."}, "notes": ["The gradients are for atoms at rest. Vzz is the tensor's principal value of largest size. A coupling is the size of eQVzz/h, for the isotope's tabulated quadrupole moment Q (Stone, IAEA, INDC(NDS)-0833, 2021, and for Bi arXiv:2503.19488). A site's number counts its element's sites in the structure's order. The gradients are calculated with harder PAW data than usual, which can change the gradients at elements other than Bi by about a tenth.", "Spin–orbit coupling is left out, which can move the gradients at and beside Bi and In. In our tests it moved some heavy elements' by next to nothing, and Bi's in Bi₂Se₃ by over half.", "The remaining notes are on the crystal's structure and ground state.", "r²SCAN puts Cu's and Ag's filled d levels too high, so such a compound's gap is typically 0.6 to 1.1 eV too narrow, and can close.", "With spin–orbit coupling a gap in r²SCAN is usually too narrow, so it needn't be nearer the real one than the gap without."], "caution": "Some of these results are doubtful; see the notes after them.", "structure": {"cell": {"a": 3.923, "b": 17.691, "c": 12.714}, "sites": [["Ag", "4a", 0, 0.0124, 0], ["Bi", "4a", 0, 0.347, 0.2778], ["Bi", "4a", 0, 0.4047, 0.7338], ["In", "4a", 0, 0.2937, 0.9828], ["S", "4a", 0, 0.0033, 0.6972], ["S", "4a", 0, 0.1453, 0.924], ["S", "4a", 0, 0.2064, 0.329], ["S", "4a", 0, 0.2192, 0.6136], ["S", "4a", 0, 0.4347, 0.9328]], "relaxed_in": "r²SCAN", "starting_structure": "a calculated one from the Alexandria database"}, "values": {"sites": {"Ag": {"Vzz_1e21_V_per_m2": 2.47, "asymmetry": 0.86}, "Bi1": {"Vzz_1e21_V_per_m2": -34.4, "asymmetry": 0.05, "Vzz_axis": "at 19° to its shortest bond (to S)", "isotope": "209Bi", "quadrupole_coupling_size_MHz": 351, "highest_NQR_line_MHz": 58.4}, "Bi2": {"Vzz_1e21_V_per_m2": -34.2, "asymmetry": 0.23, "Vzz_axis": "at 21° to its shortest bond (to S)", "isotope": "209Bi", "quadrupole_coupling_size_MHz": 349, "highest_NQR_line_MHz": 57.9}, "In": {"Vzz_1e21_V_per_m2": 4.5, "asymmetry": 0.21, "isotope": "115In", "quadrupole_coupling_size_MHz": 84.0, "highest_NQR_line_MHz": 13.9}, "S1": {"Vzz_1e21_V_per_m2": -5.83, "asymmetry": 0.58, "isotope": "33S", "quadrupole_coupling_size_MHz": 9.79, "highest_NQR_line_MHz": 5.16}, "S2": {"Vzz_1e21_V_per_m2": -3.86, "asymmetry": 0.15, "isotope": "33S", "quadrupole_coupling_size_MHz": 6.47, "highest_NQR_line_MHz": 3.25}, "S3": {"Vzz_1e21_V_per_m2": 7.5, "asymmetry": 0.09, "isotope": "33S", "quadrupole_coupling_size_MHz": 12.6, "highest_NQR_line_MHz": 6.3}, "S4": {"Vzz_1e21_V_per_m2": -10.1, "asymmetry": 0.51, "isotope": "33S", "quadrupole_coupling_size_MHz": 16.9, "highest_NQR_line_MHz": 8.8}, "S5": {"Vzz_1e21_V_per_m2": -10.4, "asymmetry": 0.76, "isotope": "33S", "quadrupole_coupling_size_MHz": 17.5, "highest_NQR_line_MHz": 9.55}}}, "ground_state": {"method": "r²SCAN", "program": "dft", "energy_above_hull_meV_per_atom": 46, "magnetic_order": "none"}, "notes_on_the_results": {"notes": ["By Löwdin's projections, Bi1's p orbital along the axis of Vzz holds 0.79 electrons, and the two across it 0.70 each on average; Bi2's p orbital along the axis of Vzz holds 0.82 electrons, and the two across it 0.70 each on average. These counts move charge from anions to cations, so they compare only between sites with like neighbours, and to about 0.03 electron. In our tests an imbalance of under 0.2 electron followed the gradient poorly.", "Where the asymmetry is near 1, Vzz's sign and axis say little."]}, "run_times": {"this_property": ["r²SCAN single point with electric field gradients (18 atoms, 120 k-points, 800 eV cutoff): 36 s on 16 vCPUs (AMD EPYC).", "r²SCAN single point (18 atoms, 120 k-points): 24 s on 16 vCPUs (AMD EPYC).", "Together these used 16 vCPU-minutes."]}}